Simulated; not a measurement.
{"formula": "NaSbTeS", "space_group": "R3m", "property": "band gap", "method": {"name": "HSE06, without phonons or spin–orbit coupling, but for the values that name the coupling", "program": "dft", "known_error": "In our tests on 150 semiconductors to which it gave 1 to 4 eV, HSE06 missed the measured gap by 0.3 eV on average, and was up to about 1 eV too narrow in ionic ones."}, "notes": ["HSE06's band edges were sought on its k-mesh, at points where the ground state's bands lie at or near their edges, and where its own levels pointed to a narrower gap. So a place that symmetry doesn't fix is usually taken from those bands, and is only rough.", "The change that spin–orbit coupling makes to the gap is from HSE06 made self-consistent with it.", "In our tests on 16 gaps under 4 eV, HSE06 with the coupling was 0.2 eV narrower than measured on average, and it can be 1 eV narrower in an ionic crystal.", "Coordinates of k are in the reciprocal axes of the conventional cell."], "structure": {"cell": {"a": 4.162, "c": 21.269}, "sites": [["Na", "3a", 0, 0, 0], ["Sb", "3a", 0, 0, 0.4766], ["Te", "3a", 0, 0, 0.229], ["S", "3a", 0, 0, 0.7395]], "relaxed_in": "r²SCAN+rVV10", "starting_structure": "a calculated one from the Alexandria database"}, "values": {"band_gap_eV": 1.61, "gap_type": "indirect", "valence_top_at": "near k = (0.16, 0.16, 0)", "conduction_bottom_at": "zone-boundary point k = (0, 0, 1.5)", "least_direct_gap_eV": 1.96, "least_direct_gap_at": "near k = (0, 0.19, 0.45)", "band_gap_with_spin_orbit_eV": 1.36, "least_direct_gap_with_spin_orbit_eV": 1.73}, "ground_state": {"method": "r²SCAN+rVV10", "program": "dft", "energy_above_hull_meV_per_atom": 41, "band_gap_eV": 1.35, "band_gap_with_spin_orbit_eV": 1.13, "magnetic_order": "none"}, "run_times": {"this_property": ["HSE06 single point with band energies, 2 runs (4 atoms, bands at 4 k-points): 11 s (32 k-points) and 16 s (196 k-points) on 16 vCPUs.", "HSE06+SOC single point with band energies (4 atoms, 32 k-points, bands at 4 k-points): 1.9 min on 16 vCPUs (Intel Xeon).", "Together these used 38 vCPU-minutes."]}}